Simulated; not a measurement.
{"formula": "Ca3AgP", "space_group": "Pnma", "property": "plasma frequency and Fermi velocity", "method": {"name": "r²SCAN+rVV10", "program": "The DFT code and BoltzTraP2 26.3.1", "known_error": "In our tests on 28 metals, its plasma frequencies missed the measured ones by 13% in the median and were mostly too high, most of all in the magnets Fe and FeSn, at 1.7 and 2.6 times the measured."}, "notes": ["BoltzTraP2 interpolated the bands from 490 irreducible k-points. The sums over the Fermi surface are at 300 K, without spin–orbit coupling. The plasma frequency is Drude's, unscreened. All electrons are taken to have one mean free path λ, which isn't calculated. Correlations that make electrons heavier are left out."], "values": {"plasma_frequency_eV": 2.26, "rms_fermi_velocity_1e5_m_per_s": 3.2, "resistivity_times_mean_free_path_1e-16_ohm_m2": 33.9, "lowest_plasma_frequency_eV": 1.88, "highest_plasma_frequency_eV": 2.86, "resistivity_times_mean_free_path_along_best_axis_1e-16_ohm_m2": 24.7, "resistivity_times_mean_free_path_along_worst_axis_1e-16_ohm_m2": 41.9}, "structure": {"cell": {"a": 7.532, "b": 4.385, "c": 16.579}, "sites": [["Ca", "4c", 0.0131, 0.25, 0.0988], ["Ca", "4c", 0.171, 0.25, 0.7136], ["Ca", "4c", 0.368, 0.25, 0.9439], ["Ag", "4c", 0.1304, 0.25, 0.3008], ["P", "4c", 0.2636, 0.25, 0.5409]], "relaxed_in": "r²SCAN+rVV10", "starting_structure": "a calculated one from the Open Quantum Materials Database"}, "ground_state": {"method": "r²SCAN+rVV10", "program": "dft", "energy_above_hull_meV_per_atom": 71, "magnetic_order": "none"}, "notes_on_the_results": {"notes": ["The plasma frequency is 2.86 eV along b, 1.90 along a and 1.88 along c, with a root mean square of 2.26. On their own k-mesh, these sums have 0.52 states per eV and atom at the Fermi level.", "The resistivity times λ is 24.7 × 10⁻¹⁶ Ω m² along b, 41.2 along c and 41.9 along a, with a harmonic mean of 33.9."]}, "run_times": {"this_property": ["r²SCAN+rVV10 single point with band energies, 7 runs (20 atoms, 84 k-points): from 26 s (bands at 84 k-points) to 97 s (bands at 320 k-points) on 16 vCPUs (Intel Xeon), summing to 6.8 min.", "BoltzTraP2, band interpolation and Boltzmann transport, 4 runs (20 atoms, 10 bands): from 2 s (190 irreducible k-points) to 3 s (490 irreducible k-points) on 4 vCPUs (AMD EPYC), summing to 11 s.", "Together these used 1.8 vCPU-hours."]}}